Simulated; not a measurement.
{"formula": "MgAu12In3", "space_group": "P4/mmm", "property": "orbital make-up of the electronic states", "method": {"name": "r²SCAN, with Löwdin's projections of the states", "program": "our DFT code", "known_error": "In our tests on 61 crystals, our DFT code and VASP agreed within 0.05 eV on a centre and 1 point on a share nine times in ten, but another choice of orbitals often changes a share by 10 to 60% of itself, and typically moves a centre by 0.1 eV, or by 0.3 for an early metal's d and 0.7 for a metal's p."}, "notes": ["Our DFT code projects the states on free atoms' orbitals, made orthogonal by Löwdin's method, and our own script averages over energy, so counts and shares are approximate.", "A shell's centre is the mean energy of the middle 80% of its filled states, over all its element's atoms, and its marks are the means around their 10% and 90% points. Its count includes its share of the bonds, so a formally empty shell has one too.", "Energies are from the Fermi level, and states are counted down to −12 eV, or −17 for In 5s and In 5p. A shell may have gaps between its marks, so its centre is a mean and needn't be a level. Weight in a distant band can pull a mark far out, and the centre too.", "Densities of states are of both spins, and are converged to about 5%, except beside narrow peaks and in dips. Those at the Fermi level are averaged over about 0.1 eV, so beside a steep edge they take in its tail.", "These states are calculated without spin–orbit coupling, which would split Au 5d and In 5p."], "caution": "Some of these results are doubtful; see the notes after them.", "values": {"filled_shells": {"Au 5d": {"electrons_per_atom": 9.7, "centre_eV": -4.75, "lower_mark_eV": -6.4, "upper_mark_eV": -3.0}, "In 5s": {"electrons_per_atom": 1.4, "centre_eV": -6.21, "lower_mark_eV": -9.3, "upper_mark_eV": -1.4}, "In 5p": {"electrons_per_atom": 2.4, "centre_eV": -4.25, "lower_mark_eV": -7.7, "upper_mark_eV": -0.5}}, "states_at_the_fermi_level_per_eV_per_atom": 0.32, "mean_states_per_eV_per_atom_in_ranges_from_the_fermi_level": {"−1.5 to 0 eV": 0.31, "−0.3 to 0 eV": 0.34, "0 to 0.3 eV": 0.3, "0 to 1.5 eV": 0.3}, "shares_at_the_fermi_level_percent": {"In 5p": 28, "Au 5d": 23, "In 5s": 8, "the rest": 41}, "states_at_the_fermi_level_per_eV_per_atom_of_its_element": {"Au 5d": 0.096, "In 5s": 0.14, "In 5p": 0.47}}, "structure": {"cell": {"a": 4.177, "c": 16.63}, "sites": [["Mg", "1a", 0, 0, 0], ["Au", "1c", 0.5, 0.5, 0], ["Au", "1d", 0.5, 0.5, 0.5], ["Au", "2h", 0.5, 0.5, 0.2463], ["Au", "4i", 0, 0.5, 0.1197], ["Au", "4i", 0, 0.5, 0.3734], ["In", "1b", 0, 0, 0.5], ["In", "2g", 0, 0, 0.2469]], "relaxed_in": "r²SCAN", "starting_structure": "a calculated one from the Alexandria database"}, "ground_state": {"method": "r²SCAN", "program": "our DFT code", "energy_above_hull_meV_per_atom": 27, "magnetic_order": "none"}, "notes_on_the_results": {"notes": ["Within 1.5 eV of the Fermi level the density of states, per eV and atom and averaged over about 0.1 eV, is highest (0.41) at −1.00 eV. Within 1.5 eV of the Fermi level it is lowest (0.13) at the lower end of that range.", "The rest of the states lies in shells that aren't named, such as most elements' outer s, or in no orbital, as between the atoms. At the Fermi level it is so large that the named shells are a poor description. Most metals' empty p shells aren't projected on, so their neighbours' counts and shares take in part of that weight."]}, "run_times": {"this_property": ["Our DFT code, r²SCAN single point with density of states (16 atoms, 243 k-points, 1,024-point k-mesh for the density of states): 27 s on 16 vCPUs (AMD EPYC)."]}}